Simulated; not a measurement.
{"material": "monolayer HfSe₂ on Cd(0001)", "family": "contacts to monolayer semiconductors", "design": {"channel": "HfSe2", "contact": "Cd", "face": null}, "system": "monolayer HfSe₂ on Cd(0001)", "channel": "HfSe₂", "contact": "Cd", "contact_structure": "hcp", "contact_face": "(0001)", "method": "One unstrained sheet on a slab of the contact, relaxed in r²SCAN+rVV10 by our DFT code, with 0.1 eV of Gaussian smearing, from a structure that the learned potential PET-MAD had chosen and relaxed. The free sheet's HSE06 band edges, with spin–orbit shifts from r²SCAN in VASP, are placed by the electrostatic potential at the sheet's innermost atoms. The values are the cells' weighted mean.", "check_against_measurements": {"summary": "Against published spectra of 18 monolayers on clean conductors (such as those of Bruix et al.), hole barriers were 0.20 eV off (root mean square, and 0.64 at worst), and the change from one channel to another 0.13 eV off, while three monolayer transistors' electron barriers (Xing et al. and Liu et al.) were 0.16 to 0.63 eV under the calculated ones. The change from one contact to another is much less sure: in those spectra it was 0.23 eV off, no better than predicting no change (0.20), and in devices, mostly of thicker flakes that were calculated as one sheet, it was 0.34 eV off against 0.42, a gain that rests on one laboratory's series, with only 5 of 14 large calculated changes measured at half their size or more. One more measured contact gave no result, as its relaxation didn't settle. A later comparison, with one spectrum each of MoSSe, WSSe, PtTe₂, phosphorene, arsenene and PbI₂ (such as that of Sakano et al.), was worse: their hole barriers were 0.38 eV off (0.73 for phosphorene), and a change of channel 0.41 eV, against 0.73 for predicting none. Beyond those, only the dichalcogenides of Mo and W, PtSe₂, InSe and GaSe were compared. The other properties, the metallic compounds and most of the other contacts weren't.", "properties": {"electron barrier": {"bar": "missed, with an error of 0.23 eV in a change of contact in spectra, against 0.20 for predicting no change, though it met the bar in devices and, over all the spectra, for a change of channel", "least_change_taken_as_resolved": "0.45 eV"}, "hole barrier": {"bar": "missed, with an error of 0.23 eV in a change of contact in spectra, against 0.20 for predicting no change, though it met the bar in devices and, over all the spectra, for a change of channel", "least_change_taken_as_resolved": "0.45 eV"}}, "failed": {"a barrier's change between two contacts, against spectra": "an error in a change of 0.23 eV, against a bar of 0.40 and 0.20 for predicting no change, though it beat that against devices"}}, "limits": "This is an ideal, clean and static contact to an undoped sheet, unlike a metal that is evaporated straight onto one. The free sheet's edges are moved rigidly, which leaves out the contact's screening of the gap and the mixing of their states. Barriers read from transistors can be far lower. Only pure Fe, Co and Ni have spin, and no charge density wave is looked for, though a contact's free top layer can relax into one. The sheet can shift one thin slab's work function by up to about 0.3 eV.", "caution": "Some of these results are doubtful; see the notes after them.", "definitions": "The electron barrier is the sheet's conduction edge less the Fermi level, and the hole barrier the Fermi level less its valence edge. The spacing is between the two facing planes of atoms. The work of separation parts the two without letting either relax.", "free_sheet": {"structure": "1T", "lattice_A": [3.754, 3.754], "ionisation_energy_eV": 5.908, "electron_affinity_eV": 4.772}, "values": {"electron_barrier_eV": 0.199, "hole_barrier_eV": 0.938, "work_function_of_slab_underside_eV": 3.927, "vacuum_level_change_on_adding_sheet_eV": 0.945, "rigid_work_of_separation_J_per_m2": 0.506, "spacing_between_outer_planes_A": 3.115}, "cells": [{"contact_thickness": "4 planes", "contact_strains": [0.0023, 0.0023], "area_A2": 158.7, "weight": 0.5, "values": {"electron_barrier_eV": 0.202, "hole_barrier_eV": 0.934, "work_function_of_slab_underside_eV": 3.986, "vacuum_level_change_on_adding_sheet_eV": 0.898, "rigid_work_of_separation_J_per_m2": 0.495, "spacing_between_outer_planes_A": 3.129}, "largest_force_eV_per_A": 0.006, "structure_from_learned_potential": {"cell_A": [[-9.386, -9.754, 0.0], [3.754, -13.006, 0.0], [0.0, 0.0, 28.987]], "symbols": ["Hf", "Se", "Se", "Hf", "Se", "Se", "Hf", "Se", "Se", "Hf", "Se", "Se", "Hf", "Se", "Se", "Hf", "Se", "Se", "Hf", "Se", "Se", "Hf", "Se", "Se", "Hf", "Se", "Se", "Hf", "Se", "Se", "Hf", "Se", "Se", "Hf", "Se", "Se", "Hf", "Se", "Se", "Cd", "Cd", "Cd", "Cd", "Cd", "Cd", "Cd", "Cd", "Cd", "Cd", "Cd", "Cd", "Cd", "Cd", "Cd", "Cd", "Cd", "Cd", "Cd", "Cd", "Cd", "Cd", "Cd", "Cd", "Cd", "Cd", "Cd", "Cd", "Cd", "Cd", "Cd", "Cd", "Cd", "Cd", "Cd", "Cd", "Cd", "Cd", "Cd", "Cd", "Cd", "Cd", "Cd", "Cd", "Cd", "Cd", "Cd", "Cd", "Cd", "Cd", "Cd", "Cd", "Cd", "Cd", "Cd", "Cd", "Cd", "Cd", "Cd", "Cd", "Cd", "Cd", "Cd", "Cd", "Cd", "Cd", "Cd", "Cd", "Cd", "Cd", "Cd", "Cd", "Cd", "Cd", "Cd", "Cd", "Cd", "Cd", "Cd", "Cd", "Cd", "Cd", "Cd", "Cd"], "positions_A": [[-8.714, -31.28, 20.461], [-8.705, -29.1, 21.987], [-6.859, -30.197, 18.848], [-10.592, -28.022, 20.45], [-10.591, -25.834, 21.95], [-8.723, -26.963, 18.839], [-12.471, -24.769, 20.389], [-12.463, -22.609, 21.941], [-10.595, -23.691, 18.802], [-6.834, -28.025, 20.421], [-6.838, -25.845, 21.941], [-4.971, -26.948, 18.807], [-8.716, -24.771, 20.388], [-8.71, -22.604, 21.928], [-6.836, -23.695, 18.796], [-10.591, -21.522, 20.394], [-10.571, -19.367, 21.96], [-8.721, -20.433, 18.803], [-4.964, -24.776, 20.388], [-4.98, -22.615, 21.945], [-3.073, -23.675, 18.831], [-6.838, -21.524, 20.38], [-6.836, -19.363, 21.935], [-4.938, -20.441, 18.824], [-8.709, -18.273, 20.398], [-8.7, -16.105, 21.942], [-6.836, -17.194, 18.802], [-3.087, -21.524, 20.442], [-3.097, -19.348, 21.974], [-1.198, -20.441, 18.874], [-4.961, -18.269, 20.401], [-4.962, -16.096, 21.932], [-3.067, -17.202, 18.829], [-6.837, -15.02, 20.38], [-6.847, -12.859, 21.936], [-4.958, -13.927, 18.803], [-4.964, -11.772, 20.414], [-4.967, -9.614, 21.983], [-3.092, -10.663, 18.842], [-0.001, 0.003, 15.622], [-1.612, -2.473, 15.618], [-3.22, -4.95, 15.775], [-0.274, -5.106, 15.668], [-4.829, -7.428, 15.82], [-1.878, -7.585, 15.806], [1.069, -7.74, 15.629], [-6.438, -9.907, 15.76], [-3.487, -10.061, 15.778], [-0.539, -10.216, 15.663], [2.412, -10.374, 15.601], [-8.049, -12.382, 15.612], [-5.096, -12.536, 15.645], [-2.144, -12.692, 15.634], [0.804, -12.848, 15.574], [-6.707, -15.016, 15.572], [-3.754, -15.17, 15.601], [-0.805, -15.326, 15.645], [-5.364, -17.652, 15.623], [-2.416, -17.801, 15.772], [-4.024, -20.282, 15.743], [-7.956, -10.683, 12.741], [-0.179, -3.406, 12.741], [-1.788, -5.884, 12.741], [1.162, -6.038, 12.741], [-3.397, -8.361, 12.741], [-0.447, -8.516, 12.741], [2.503, -8.671, 12.741], [-5.006, -10.838, 12.741], [-2.056, -10.993, 12.741], [0.894, -11.148, 12.741], [-5.542, -21.057, 12.741], [-6.615, -13.316, 12.741], [-3.665, -13.47, 12.741], [-0.715, -13.625, 12.741], [2.235, -13.78, 12.741], [-5.274, -15.948, 12.741], [-2.324, -16.102, 12.741], [0.626, -16.257, 12.741], [-3.933, -18.58, 12.741], [-4.738, -5.729, 12.741], [-6.347, -8.206, 12.741], [0.0, 0.0, 9.893], [-1.609, -2.477, 9.893], [-3.218, -4.955, 9.893], [-0.268, -5.109, 9.893], [-4.827, -7.432, 9.893], [-1.877, -7.587, 9.893], [1.073, -7.742, 9.893], [-6.436, -9.909, 9.893], [-3.486, -10.064, 9.893], [-0.536, -10.219, 9.893], [2.414, -10.374, 9.893], [-8.045, -12.386, 9.893], [-5.095, -12.541, 9.893], [-2.145, -12.696, 9.893], [0.804, -12.851, 9.893], [-6.704, -15.019, 9.893], [-3.754, -15.174, 9.893], [-0.804, -15.328, 9.893], [-5.364, -17.651, 9.893], [-2.414, -17.806, 9.893], [-4.023, -20.283, 9.893], [-7.956, -10.683, 7.0], [-0.179, -3.406, 7.0], [-1.788, -5.884, 7.0], [1.162, -6.038, 7.0], [-3.397, -8.361, 7.0], [-0.447, -8.516, 7.0], [2.503, -8.671, 7.0], [-5.006, -10.838, 7.0], [-2.056, -10.993, 7.0], [0.894, -11.148, 7.0], [-5.542, -21.057, 7.0], [-6.615, -13.316, 7.0], [-3.665, -13.47, 7.0], [-0.715, -13.625, 7.0], [2.235, -13.78, 7.0], [-5.274, -15.948, 7.0], [-2.324, -16.102, 7.0], [0.626, -16.257, 7.0], [-3.933, -18.58, 7.0], [-4.738, -5.729, 7.0], [-6.347, -8.206, 7.0]]}, "structure_after_dft": {"cell_A": [[-9.386, -9.754, 0.0], [3.754, -13.006, 0.0], [0.0, 0.0, 28.987]], "symbols": ["Hf", "Se", "Se", "Hf", "Se", "Se", "Hf", "Se", "Se", "Hf", "Se", "Se", "Hf", "Se", "Se", "Hf", "Se", "Se", "Hf", "Se", "Se", "Hf", "Se", "Se", "Hf", "Se", "Se", "Hf", "Se", "Se", "Hf", "Se", "Se", "Hf", "Se", "Se", "Hf", "Se", "Se", "Cd", "Cd", "Cd", "Cd", "Cd", "Cd", "Cd", "Cd", "Cd", "Cd", "Cd", "Cd", "Cd", "Cd", "Cd", "Cd", "Cd", "Cd", "Cd", "Cd", "Cd", "Cd", "Cd", "Cd", "Cd", "Cd", "Cd", "Cd", "Cd", "Cd", "Cd", "Cd", "Cd", "Cd", "Cd", "Cd", "Cd", "Cd", "Cd", "Cd", "Cd", "Cd", "Cd", "Cd", "Cd", "Cd", "Cd", "Cd", "Cd", "Cd", "Cd", "Cd", "Cd", "Cd", "Cd", "Cd", "Cd", "Cd", "Cd", "Cd", "Cd", "Cd", "Cd", "Cd", "Cd", "Cd", "Cd", "Cd", "Cd", "Cd", "Cd", "Cd", "Cd", "Cd", "Cd", "Cd", "Cd", "Cd", "Cd", "Cd", "Cd", "Cd", "Cd", "Cd"], "positions_A": [[-8.712, -31.28, 20.392], [-8.702, -29.1, 21.914], [-6.864, -30.199, 18.765], [-10.588, -28.02, 20.379], [-10.586, -25.829, 21.868], [-8.723, -26.972, 18.753], [-12.466, -24.767, 20.303], [-12.46, -22.608, 21.858], [-10.595, -23.69, 18.71], [-6.831, -28.026, 20.342], [-6.839, -25.844, 21.856], [-4.972, -26.952, 18.722], [-8.712, -24.768, 20.296], [-8.708, -22.605, 21.84], [-6.832, -23.694, 18.703], [-10.587, -21.525, 20.304], [-10.568, -19.372, 21.879], [-8.722, -20.429, 18.711], [-4.965, -24.775, 20.3], [-4.984, -22.615, 21.862], [-3.069, -23.666, 18.748], [-6.838, -21.524, 20.288], [-6.835, -19.366, 21.851], [-4.926, -20.436, 18.738], [-8.707, -18.276, 20.314], [-8.7, -16.108, 21.862], [-6.833, -17.193, 18.72], [-3.087, -21.521, 20.371], [-3.096, -19.346, 21.9], [-1.196, -20.439, 18.802], [-4.959, -18.267, 20.32], [-4.958, -16.095, 21.85], [-3.059, -17.205, 18.747], [-6.836, -15.02, 20.296], [-6.849, -12.858, 21.854], [-4.958, -13.922, 18.721], [-4.964, -11.771, 20.335], [-4.967, -9.615, 21.909], [-3.097, -10.655, 18.759], [0.003, 0.001, 15.532], [-1.609, -2.476, 15.526], [-3.219, -4.949, 15.744], [-0.269, -5.104, 15.603], [-4.828, -7.431, 15.81], [-1.875, -7.583, 15.763], [1.069, -7.737, 15.552], [-6.435, -9.912, 15.723], [-3.483, -10.066, 15.755], [-0.538, -10.215, 15.586], [2.412, -10.373, 15.51], [-8.041, -12.385, 15.524], [-5.091, -12.542, 15.585], [-2.144, -12.696, 15.536], [0.804, -12.851, 15.49], [-6.705, -15.018, 15.517], [-3.756, -15.176, 15.525], [-0.807, -15.332, 15.548], [-5.366, -17.653, 15.554], [-2.42, -17.805, 15.721], [-4.027, -20.285, 15.704], [-7.956, -10.683, 12.743], [-0.179, -3.406, 12.743], [-1.788, -5.884, 12.743], [1.162, -6.038, 12.743], [-3.397, -8.361, 12.743], [-0.447, -8.516, 12.743], [2.503, -8.671, 12.743], [-5.006, -10.838, 12.743], [-2.056, -10.993, 12.743], [0.894, -11.148, 12.743], [-5.542, -21.057, 12.743], [-6.615, -13.316, 12.743], [-3.665, -13.47, 12.743], [-0.715, -13.625, 12.743], [2.235, -13.78, 12.743], [-5.274, -15.948, 12.743], [-2.324, -16.102, 12.743], [0.626, -16.257, 12.743], [-3.933, -18.58, 12.743], [-4.738, -5.729, 12.743], [-6.347, -8.206, 12.743], [0.0, 0.0, 9.955], [-1.609, -2.477, 9.955], [-3.218, -4.955, 9.955], [-0.268, -5.109, 9.955], [-4.827, -7.432, 9.955], [-1.877, -7.587, 9.955], [1.073, -7.742, 9.955], [-6.436, -9.909, 9.955], [-3.486, -10.064, 9.955], [-0.536, -10.219, 9.955], [2.414, -10.374, 9.955], [-8.045, -12.386, 9.955], [-5.095, -12.541, 9.955], [-2.145, -12.696, 9.955], [0.804, -12.851, 9.955], [-6.704, -15.019, 9.955], [-3.754, -15.174, 9.955], [-0.804, -15.328, 9.955], [-5.364, -17.651, 9.955], [-2.414, -17.806, 9.955], [-4.023, -20.283, 9.955], [-7.956, -10.683, 7.155], [-0.179, -3.406, 7.155], [-1.788, -5.884, 7.155], [1.162, -6.038, 7.155], [-3.397, -8.361, 7.155], [-0.447, -8.516, 7.155], [2.503, -8.671, 7.155], [-5.006, -10.838, 7.155], [-2.056, -10.993, 7.155], [0.894, -11.148, 7.155], [-5.542, -21.057, 7.155], [-6.615, -13.316, 7.155], [-3.665, -13.47, 7.155], [-0.715, -13.625, 7.155], [2.235, -13.78, 7.155], [-5.274, -15.948, 7.155], [-2.324, -16.102, 7.155], [0.626, -16.257, 7.155], [-3.933, -18.58, 7.155], [-4.738, -5.729, 7.155], [-6.347, -8.206, 7.155]]}}, {"contact_thickness": "5 planes", "contact_strains": [0.0023, 0.0023], "area_A2": 158.7, "weight": 0.5, "values": {"electron_barrier_eV": 0.195, "hole_barrier_eV": 0.941, "work_function_of_slab_underside_eV": 3.868, "vacuum_level_change_on_adding_sheet_eV": 0.991, "rigid_work_of_separation_J_per_m2": 0.516, "spacing_between_outer_planes_A": 3.102}, "largest_force_eV_per_A": 0.005, "structure_from_learned_potential": {"cell_A": [[-9.386, -9.754, 0.0], [3.754, -13.006, 0.0], [0.0, 0.0, 31.886]], "symbols": ["Hf", "Se", "Se", "Hf", "Se", "Se", "Hf", "Se", "Se", "Hf", "Se", "Se", "Hf", "Se", "Se", "Hf", "Se", "Se", "Hf", "Se", "Se", "Hf", "Se", "Se", "Hf", "Se", "Se", "Hf", "Se", "Se", "Hf", "Se", "Se", "Hf", "Se", "Se", "Hf", "Se", "Se", "Cd", "Cd", "Cd", "Cd", "Cd", "Cd", "Cd", "Cd", "Cd", "Cd", "Cd", "Cd", "Cd", "Cd", "Cd", "Cd", "Cd", "Cd", "Cd", "Cd", "Cd", "Cd", "Cd", "Cd", "Cd", "Cd", "Cd", "Cd", "Cd", "Cd", "Cd", "Cd", "Cd", "Cd", "Cd", "Cd", "Cd", "Cd", "Cd", "Cd", "Cd", "Cd", "Cd", "Cd", "Cd", "Cd", "Cd", "Cd", "Cd", "Cd", "Cd", "Cd", "Cd", "Cd", "Cd", "Cd", "Cd", "Cd", "Cd", "Cd", "Cd", "Cd", "Cd", "Cd", "Cd", "Cd", "Cd", "Cd", "Cd", "Cd", "Cd", "Cd", "Cd", "Cd", "Cd", "Cd", "Cd", "Cd", "Cd", "Cd", "Cd", "Cd", "Cd", "Cd", "Cd", "Cd", "Cd", "Cd", "Cd", "Cd", "Cd", "Cd", "Cd", "Cd", "Cd", "Cd", "Cd", "Cd", "Cd", "Cd", "Cd", "Cd", "Cd", "Cd", "Cd"], "positions_A": [[-8.664, -29.177, 23.265], [-8.665, -27.017, 24.821], [-6.759, -28.093, 21.715], [-10.536, -25.926, 23.28], [-10.523, -23.76, 24.828], [-8.657, -24.849, 21.689], [-12.414, -22.674, 23.314], [-12.416, -20.492, 24.83], [-10.554, -21.597, 21.693], [-6.786, -25.924, 23.295], [-6.788, -23.748, 24.82], [-4.888, -24.86, 21.728], [-8.662, -22.674, 23.263], [-8.671, -20.512, 24.819], [-6.781, -21.582, 21.688], [-10.544, -19.424, 23.272], [-10.562, -17.263, 24.832], [-8.654, -18.318, 21.716], [-4.909, -22.668, 23.279], [-4.902, -20.505, 24.825], [-3.034, -21.594, 21.689], [-6.789, -19.423, 23.295], [-6.792, -17.271, 24.873], [-4.919, -18.312, 21.725], [-8.665, -16.171, 23.335], [-8.679, -13.998, 24.873], [-6.779, -15.083, 21.769], [-3.032, -19.42, 23.275], [-3.009, -17.268, 24.845], [-1.159, -18.331, 21.685], [-4.909, -16.172, 23.351], [-4.895, -13.996, 24.886], [-3.057, -15.088, 21.735], [-6.784, -12.919, 23.353], [-6.785, -10.725, 24.846], [-4.921, -11.86, 21.735], [-4.91, -9.666, 23.279], [-4.905, -7.495, 24.812], [-3.031, -8.59, 21.684], [0.002, 0.001, 18.503], [-1.608, -2.481, 18.528], [-3.217, -4.958, 18.494], [-0.267, -5.11, 18.64], [-4.826, -7.431, 18.47], [-1.875, -7.586, 18.516], [1.075, -7.742, 18.657], [-6.436, -9.908, 18.55], [-3.488, -10.061, 18.52], [-0.537, -10.216, 18.492], [2.417, -10.37, 18.528], [-8.046, -12.383, 18.699], [-5.095, -12.538, 18.68], [-2.148, -12.694, 18.563], [0.804, -12.85, 18.474], [-6.703, -15.016, 18.705], [-3.752, -15.172, 18.691], [-0.805, -15.329, 18.516], [-5.36, -17.648, 18.658], [-2.413, -17.804, 18.539], [-4.02, -20.28, 18.51], [-7.956, -10.683, 15.622], [-0.179, -3.406, 15.622], [-1.788, -5.884, 15.622], [1.162, -6.038, 15.622], [-3.397, -8.361, 15.622], [-0.447, -8.516, 15.622], [2.503, -8.671, 15.622], [-5.006, -10.838, 15.622], [-2.056, -10.993, 15.622], [0.894, -11.148, 15.622], [-5.542, -21.057, 15.622], [-6.615, -13.316, 15.622], [-3.665, -13.47, 15.622], [-0.715, -13.625, 15.622], [2.235, -13.78, 15.622], [-5.274, -15.948, 15.622], [-2.324, -16.102, 15.622], [0.626, -16.257, 15.622], [-3.933, -18.58, 15.622], [-4.738, -5.729, 15.622], [-6.347, -8.206, 15.622], [0.0, 0.0, 12.76], [-1.609, -2.477, 12.76], [-3.218, -4.955, 12.76], [-0.268, -5.109, 12.76], [-4.827, -7.432, 12.76], [-1.877, -7.587, 12.76], [1.073, -7.742, 12.76], [-6.436, -9.909, 12.76], [-3.486, -10.064, 12.76], [-0.536, -10.219, 12.76], [2.414, -10.374, 12.76], [-8.045, -12.386, 12.76], [-5.095, -12.541, 12.76], [-2.145, -12.696, 12.76], [0.804, -12.851, 12.76], [-6.704, -15.019, 12.76], [-3.754, -15.174, 12.76], [-0.804, -15.328, 12.76], [-5.364, -17.651, 12.76], [-2.414, -17.806, 12.76], [-4.023, -20.283, 12.76], [-7.956, -10.683, 9.906], [-0.179, -3.406, 9.906], [-1.788, -5.884, 9.906], [1.162, -6.038, 9.906], [-3.397, -8.361, 9.906], [-0.447, -8.516, 9.906], [2.503, -8.671, 9.906], [-5.006, -10.838, 9.906], [-2.056, -10.993, 9.906], [0.894, -11.148, 9.906], [-5.542, -21.057, 9.906], [-6.615, -13.316, 9.906], [-3.665, -13.47, 9.906], [-0.715, -13.625, 9.906], [2.235, -13.78, 9.906], [-5.274, -15.948, 9.906], [-2.324, -16.102, 9.906], [0.626, -16.257, 9.906], [-3.933, -18.58, 9.906], [-4.738, -5.729, 9.906], [-6.347, -8.206, 9.906], [0.0, 0.0, 7.0], [-1.609, -2.477, 7.0], [-3.218, -4.955, 7.0], [-0.268, -5.109, 7.0], [-4.827, -7.432, 7.0], [-1.877, -7.587, 7.0], [1.073, -7.742, 7.0], [-6.436, -9.909, 7.0], [-3.486, -10.064, 7.0], [-0.536, -10.219, 7.0], [2.414, -10.374, 7.0], [-8.045, -12.386, 7.0], [-5.095, -12.541, 7.0], [-2.145, -12.696, 7.0], [0.804, -12.851, 7.0], [-6.704, -15.019, 7.0], [-3.754, -15.174, 7.0], [-0.804, -15.328, 7.0], [-5.364, -17.651, 7.0], [-2.414, -17.806, 7.0], [-4.023, -20.283, 7.0]]}, "structure_after_dft": {"cell_A": [[-9.386, -9.754, 0.0], [3.754, -13.006, 0.0], [0.0, 0.0, 31.886]], "symbols": ["Hf", "Se", "Se", "Hf", "Se", "Se", "Hf", "Se", "Se", "Hf", "Se", "Se", "Hf", "Se", "Se", "Hf", "Se", "Se", "Hf", "Se", "Se", "Hf", "Se", "Se", "Hf", "Se", "Se", "Hf", "Se", "Se", "Hf", "Se", "Se", "Hf", "Se", "Se", "Hf", "Se", "Se", "Cd", "Cd", "Cd", "Cd", "Cd", "Cd", "Cd", "Cd", "Cd", "Cd", "Cd", "Cd", "Cd", "Cd", "Cd", "Cd", "Cd", "Cd", "Cd", "Cd", "Cd", "Cd", "Cd", "Cd", "Cd", "Cd", "Cd", "Cd", "Cd", "Cd", "Cd", "Cd", "Cd", "Cd", "Cd", "Cd", "Cd", "Cd", "Cd", "Cd", "Cd", "Cd", "Cd", "Cd", "Cd", "Cd", "Cd", "Cd", "Cd", "Cd", "Cd", "Cd", "Cd", "Cd", "Cd", "Cd", "Cd", "Cd", "Cd", "Cd", "Cd", "Cd", "Cd", "Cd", "Cd", "Cd", "Cd", "Cd", "Cd", "Cd", "Cd", "Cd", "Cd", "Cd", "Cd", "Cd", "Cd", "Cd", "Cd", "Cd", "Cd", "Cd", "Cd", "Cd", "Cd", "Cd", "Cd", "Cd", "Cd", "Cd", "Cd", "Cd", "Cd", "Cd", "Cd", "Cd", "Cd", "Cd", "Cd", "Cd", "Cd", "Cd", "Cd", "Cd", "Cd"], "positions_A": [[-8.664, -29.178, 23.111], [-8.663, -27.021, 24.674], [-6.75, -28.088, 21.566], [-10.531, -25.93, 23.133], [-10.522, -23.763, 24.682], [-8.654, -24.847, 21.54], [-12.41, -22.674, 23.17], [-12.418, -20.491, 24.681], [-10.555, -21.599, 21.544], [-6.785, -25.92, 23.151], [-6.785, -23.746, 24.675], [-4.882, -24.86, 21.58], [-8.66, -22.674, 23.116], [-8.672, -20.511, 24.672], [-6.781, -21.578, 21.54], [-10.545, -19.423, 23.123], [-10.566, -17.264, 24.685], [-8.651, -18.311, 21.57], [-4.905, -22.664, 23.13], [-4.898, -20.503, 24.676], [-3.033, -21.595, 21.532], [-6.789, -19.424, 23.152], [-6.79, -17.272, 24.731], [-4.923, -18.306, 21.576], [-8.667, -16.17, 23.201], [-8.679, -13.995, 24.731], [-6.778, -15.082, 21.634], [-3.025, -19.423, 23.121], [-3.005, -17.273, 24.697], [-1.158, -18.328, 21.528], [-4.905, -16.174, 23.216], [-4.892, -13.995, 24.742], [-3.059, -15.089, 21.588], [-6.782, -12.913, 23.216], [-6.781, -10.719, 24.698], [-4.92, -11.865, 21.586], [-4.906, -9.661, 23.125], [-4.904, -7.495, 24.662], [-3.027, -8.589, 21.526], [-0.002, -0.005, 18.38], [-1.613, -2.481, 18.417], [-3.22, -4.954, 18.358], [-0.274, -5.113, 18.571], [-4.828, -7.433, 18.333], [-1.874, -7.587, 18.381], [1.074, -7.747, 18.575], [-6.439, -9.913, 18.418], [-3.487, -10.064, 18.385], [-0.532, -10.218, 18.366], [2.418, -10.375, 18.42], [-8.052, -12.387, 18.595], [-5.097, -12.537, 18.605], [-2.146, -12.691, 18.463], [0.804, -12.851, 18.358], [-6.706, -15.02, 18.659], [-3.752, -15.17, 18.609], [-0.809, -15.324, 18.391], [-5.36, -17.655, 18.593], [-2.416, -17.802, 18.418], [-4.022, -20.284, 18.372], [-7.956, -10.683, 15.568], [-0.179, -3.406, 15.568], [-1.788, -5.884, 15.568], [1.162, -6.038, 15.568], [-3.397, -8.361, 15.568], [-0.447, -8.516, 15.568], [2.503, -8.671, 15.568], [-5.006, -10.838, 15.568], [-2.056, -10.993, 15.568], [0.894, -11.148, 15.568], [-5.542, -21.057, 15.568], [-6.615, -13.316, 15.568], [-3.665, -13.47, 15.568], [-0.715, -13.625, 15.568], [2.235, -13.78, 15.568], [-5.274, -15.948, 15.568], [-2.324, -16.102, 15.568], [0.626, -16.257, 15.568], [-3.933, -18.58, 15.568], [-4.738, -5.729, 15.568], [-6.347, -8.206, 15.568], [0.0, 0.0, 12.797], [-1.609, -2.477, 12.797], [-3.218, -4.955, 12.797], [-0.268, -5.109, 12.797], [-4.827, -7.432, 12.797], [-1.877, -7.587, 12.797], [1.073, -7.742, 12.797], [-6.436, -9.909, 12.797], [-3.486, -10.064, 12.797], [-0.536, -10.219, 12.797], [2.414, -10.374, 12.797], [-8.045, -12.386, 12.797], [-5.095, -12.541, 12.797], [-2.145, -12.696, 12.797], [0.804, -12.851, 12.797], [-6.704, -15.019, 12.797], [-3.754, -15.174, 12.797], [-0.804, -15.328, 12.797], [-5.364, -17.651, 12.797], [-2.414, -17.806, 12.797], [-4.023, -20.283, 12.797], [-7.956, -10.683, 10.054], [-0.179, -3.406, 10.054], [-1.788, -5.884, 10.054], [1.162, -6.038, 10.054], [-3.397, -8.361, 10.054], [-0.447, -8.516, 10.054], [2.503, -8.671, 10.054], [-5.006, -10.838, 10.054], [-2.056, -10.993, 10.054], [0.894, -11.148, 10.054], [-5.542, -21.057, 10.054], [-6.615, -13.316, 10.054], [-3.665, -13.47, 10.054], [-0.715, -13.625, 10.054], [2.235, -13.78, 10.054], [-5.274, -15.948, 10.054], [-2.324, -16.102, 10.054], [0.626, -16.257, 10.054], [-3.933, -18.58, 10.054], [-4.738, -5.729, 10.054], [-6.347, -8.206, 10.054], [0.0, 0.0, 7.251], [-1.609, -2.477, 7.251], [-3.218, -4.955, 7.251], [-0.268, -5.109, 7.251], [-4.827, -7.432, 7.251], [-1.877, -7.587, 7.251], [1.073, -7.742, 7.251], [-6.436, -9.909, 7.251], [-3.486, -10.064, 7.251], [-0.536, -10.219, 7.251], [2.414, -10.374, 7.251], [-8.045, -12.386, 7.251], [-5.095, -12.541, 7.251], [-2.145, -12.696, 7.251], [0.804, -12.851, 7.251], [-6.704, -15.019, 7.251], [-3.754, -15.174, 7.251], [-0.804, -15.328, 7.251], [-5.364, -17.651, 7.251], [-2.414, -17.806, 7.251], [-4.023, -20.283, 7.251]]}}], "notes_on_the_results": {"known_limit": "For monolayer HfSe₂ on Cd(0001), the barriers depend on where in the sheet its HSE06 edges are lined up. If r²SCAN+rVV10's potential is read at the face that is away from the contact, in place of the innermost atoms, the electron barrier is about 0.11 eV lower, and the hole barrier as much higher, which is 10% of the sheet's gap. Which reading is the better is untested here, so that is an uncertainty, and not a correction. Both come from the same runs of our DFT code, and differ because the contact doesn't shift the potential evenly through the sheet.", "notes": ["in the slab's own method the sheet's conduction edge lies at +0.03 eV from the Fermi level, so with 0.1 eV of smearing electrons enter that band and hold the Fermi level there; the electron barrier uses HSE06's edge with its spin–orbit shift, which lies at +0.17 eV from that one"]}, "run_times": ["starting structure from the learned potential PET-MAD, 2 runs (123 to 144 atoms): 41 to 48 s each on 16 vCPUs (AMD EPYC, Intel Xeon).", "r²SCAN+rVV10 relaxation in our DFT code, 2 runs (123 to 144 atoms): 798 to 2,465 s each on 60 vCPUs (AMD EPYC, Intel Xeon).", "r²SCAN+rVV10 single point in our DFT code, 2 runs (123 to 144 atoms): 323 to 498 s each on 60 vCPUs (AMD EPYC, Intel Xeon).", "r²SCAN+rVV10 single points on the whole and its two parts in our DFT code, 2 runs (123 to 144 atoms): 463 to 718 s each on 60 vCPUs (AMD EPYC)."]}